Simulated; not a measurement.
{"formula": "ZnMnCl6", "space_group": "P-31m", "property": "orbital make-up of the electronic states", "method": {"name": "r²SCAN+U+rVV10 (U = 1.7 eV on Mn), with Löwdin's projections of the states", "program": "our DFT code", "known_error": "In our tests on eleven compounds of Cr to Ni, VASP's U, which acts on other orbitals than our DFT code's, gave the d states 1 to 9 points more of the valence edge, in one made the lowest empty state another band's, and moved the d states' centre up by up to 0.4 eV and the anion's p down by up to 0.6 in the five where those were compared, while another choice of orbitals often changes a share by 10 to 60% of itself."}, "notes": ["Our DFT code projects the states on free atoms' orbitals, made orthogonal by Löwdin's method, and our own script averages over energy, so counts and shares are approximate.", "A shell's centre is the mean energy of the middle 80% of its filled states, over all its element's atoms, and its marks are the means around their 10% and 90% points. Its count includes its share of the bonds, so a formally empty shell has one too.", "In our tests against measurement (in arXiv:1505.05245 and arXiv:2007.11150), r²SCAN put the d states of Zn and Cd 1.6 to 3.2 eV too high.", "Energies are from the valence-band top, and states are counted down to −12 eV, or −17 for Zn 3d and Cl 3p. A shell may have gaps between its marks, so its centre is a mean and needn't be a level. Weight in a distant band can pull a mark far out, and the centre too.", "The U lowers the filled states of the shell that it acts on and raises the empty ones, so these figures depend on its size.", "The shares of the highest filled and the lowest empty state are means over any states that are degenerate with them. Those within 0.3 eV can differ, since a flatter band nearby can outweigh that state.", "The rest of the states lies in shells that aren't named, such as most elements' outer s, or in no orbital, as between the atoms. Most metals' empty p shells aren't projected on, so their neighbours' counts and shares take in part of that weight.", "The remaining notes are on the crystal's structure and ground state.", "In our tests on five chlorides and bromides, the gap in r²SCAN with a U was up to 1.5 eV too narrow.", "r²SCAN+U+rVV10 can choose the wrong magnetic order, or give one to a crystal that really has none."], "caution": "The crystal's structure or ground state is in some doubt; see the notes after the results.", "structure": {"cell": {"a": 6.052, "c": 5.939}, "sites": [["Zn", "1a", 0, 0, 0], ["Mn", "1b", 0, 0, 0.5], ["Cl", "6k", 0.304, 0, 0.269]], "relaxed_in": "r²SCAN+U+rVV10 (U = 1.7 eV on Mn)", "starting_structure": "a calculated one from the Alexandria database"}, "values": {"filled_shells": {"Zn 3d": {"electrons_per_atom": 10.0, "centre_eV": -5.21, "lower_mark_eV": -5.5, "upper_mark_eV": -4.0}, "Mn 3d": {"electrons_per_atom": 5.0, "centre_eV": -4.01, "lower_mark_eV": -5.2, "upper_mark_eV": -2.1}, "Cl 3p": {"electrons_per_atom": 5.4, "centre_eV": -1.88, "lower_mark_eV": -4.2, "upper_mark_eV": -0.4}}, "shares_within_0.3_eV_of_the_valence_band_top_percent": {"Cl 3p": 98, "Zn 3d": 2}, "shares_within_0.3_eV_of_the_conduction_band_bottom_percent": {"Cl 3p": 63, "Mn 3d": 35, "the rest": 2}, "shares_of_the_highest_filled_state_percent": {"Cl 3p": 100}, "shares_of_the_lowest_empty_state_percent": {"Cl 3p": 61, "Mn 3d": 36, "the rest": 2}}, "ground_state": {"method": "r²SCAN+U+rVV10", "program": "our DFT code", "energy_above_hull_meV_per_atom": 70, "magnetic_order": "antiferromagnetic"}, "notes_on_the_results": {"notes": ["The remaining notes are on the crystal's structure and ground state.", "The crystal's relaxation began in space group C2/m with 8 atoms in the primitive cell, and ended within 0.03 Å of the higher symmetry of space group P-31m.", "Another structure of this formula, one built by analogy with a form of FeHfCl₆, in space group P-31c, lies 48 meV per atom below the crystal."]}, "run_times": {"this_property": ["Our DFT code, r²SCAN+U+rVV10 single point with density of states (16 atoms, 75 k-points, 605-point k-mesh for the density of states, spin-polarised): 61 s on 16 vCPUs (Intel Xeon)."]}}